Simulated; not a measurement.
{"formula": "LaCo4Sn6", "space_group": "I-42m", "property": "magnetic ground state among collinear orders", "method": {"name": "r²SCAN", "program": "dft", "known_error": "On metals of V to Ni other than oxides and halides in our tests, it told rightly whether a magnet has a net moment or is an antiferromagnet in 82 of 96, made strong magnets' net moments 14% too large on average, and gave moments to 13 of 22 that have no magnetic order. Its competing phases and elements may have used any of our builds. Put on one zero, their energies agreed within 0.13 meV per atom in nine of ten, but about one magnetic run in fifty ended in another state."}, "notes": ["The moments are spins alone, and a site's is that within a sphere whose radius is about 0.4 of its atom's shortest bond.", "The values with spin–orbit coupling rest on a further run, with no atom moved and the spins started along c. All the others leave it out.", "Moments that are too large can reverse the polarisation's sign, as they do in iron.", "r²SCAN puts the magnetic metals Cr, Fe and Co too low in energy beside many of their compounds, so one that has been made can seem unstable, most of all where that element is among its competing phases. r²SCAN puts grey tin, the reference for Sn, about 0.1 eV per atom too far below white tin, the metal (against the real difference in Mehl et al., arXiv:2010.07168). So a metal's formation energy can be about 0.1 eV too high for each Sn atom, as our fit to measured intermetallics also finds, with a wide scatter. That changes its energy above the hull only where elemental Sn is a competing phase.", "In our tests r²SCAN made most magnetic metals' net moments too large, a few by over half. A weak moment can be several times too large, and even a large one may not be real."], "caution": "Some of these results are doubtful; see the notes after them.", "values": {"magnetic_order": "ferromagnetic", "kind_of_order_is_decided_in_this_method": true, "net_moment_μB_per_formula_unit": 2.14, "magnetisation_T": 0.12, "site_moments_μB": {"Co": 0.64}, "spin_polarisation_at_fermi_level_percent": -7, "with_spin_orbit": {"sizes_of_spin_moments_μB": {"Co": 0.66}, "net_spin_moment_μB_per_formula_unit": 2.22}, "without_it_on_the_same_k_points": {"sizes_of_spin_moments_μB": {"Co": 0.67}, "net_spin_moment_μB_per_formula_unit": 2.26}, "list_of_orders": [{"order": "parallel spins", "energy_meV_per_magnetic_atom": 0}, {"order": "spins opposed in none of the Co–Co pairs at 3.17 Å, none at 4.73 Å and all at 4.78 Å", "energy_meV_per_magnetic_atom": 7.5}, {"order": "spins opposed in none of the Co–Co pairs at 3.17 Å, half at 4.73 Å and 1/4 at 4.78 Å (0.5 μB on Co)", "energy_meV_per_magnetic_atom": 9.7}, {"order": "spins opposed in all of the Co–Co pairs at 3.17 Å (0.5 μB on only half of the Co)", "energy_meV_per_magnetic_atom": 14.3}]}, "structure": {"cell": {"a": 6.735, "c": 9.373}, "sites": [["La", "2a", 0, 0, 0], ["Co", "8i", 0.1665, 0.1665, 0.4205], ["Sn", "4c", 0, 0.5, 0], ["Sn", "8i", 0.1817, 0.1817, 0.7019]], "relaxed_in": "r²SCAN", "starting_structure": "a calculated one from the Alexandria database"}, "ground_state": {"method": "r²SCAN", "program": "dft", "energy_above_hull_meV_per_atom": 63}, "notes_on_the_results": {"notes": ["By their coarse meshes of k-points, the list's energies can be several meV off.", "The polarisation is averaged over about 0.1 eV, and is negative since it favours the minority spin.", "This is the lowest state found from 11 collinear starts. The list's distances and energies, per Co, are from rougher runs with fewer k-points, on the structure relaxed from parallel spins. With the two compared states relaxed and with the full k-points, the best other state lies 5.2 meV per Co higher. The list leaves out further states, from +14.5 up.", "It isn't a half-metal: the minority spin has a gap of 0.33 eV, but the Fermi level lies 0.20 eV above it."]}}